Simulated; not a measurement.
{"series": "The resistance of grain boundaries in NiAl (CsCl type): symmetric tilt about [-111]", "what_changes": "the tilt angle, which is 0° on (110). A member keeps its usual name, which may be another description of the same boundary.", "about": "These values are gathered from the members' own records, and the series may have further members that aren't given here. A pair of members is compared in the methods that have both. The methods disagree on it if two put it in opposite orders, each by more than any stated margin, and it's otherwise too close to tell if one is within that margin. Signs are counted likewise. A percentage is null where the mean size is within the margin. Agreement between methods doesn't show that they're right.", "quantities": [{"quantity": "the specific resistance at 300 K, in fΩ m²", "methods_and_checks": ["Landauer transmission from plane-wave DFT, in r²SCAN, PBEsol and LAK (the meta-GGA of Lebeda, Aschebrock and Kümmel), across one flat, ordered boundary that r²SCAN relaxed from potentials' proposals. The resistance leaves out the perfect crystals' ballistic one. We found no usable measurement of the resistance of a boundary or fault in such a compound. On elemental metals' clean boundaries this method missed its lab check, as in earlier studies, since real polycrystals resisted up to several times as much."], "members": [{"member": "Σ31 (651)[-111] symmetric tilt boundary, at 17.9°", "note": "Few or none of the search's random starts led straight to this form, so a lower one may well exist. The bicrystal in which it was searched was distorted even in its grains' middles, so thicker grains may have another form.", "r²SCAN": 0.519, "PBEsol": 0.495, "LAK": 0.559}, {"member": "Σ21 (541)[-111] symmetric tilt boundary, at 21.8°", "r²SCAN": 0.639, "PBEsol": 0.61, "LAK": 0.682}, {"member": "Σ13 (431)[-111] symmetric tilt boundary, at 27.8°", "r²SCAN": 0.856, "PBEsol": 0.822, "LAK": 0.905}, {"member": "Σ39 (752)[-111] symmetric tilt boundary, at 32.2°", "r²SCAN": 0.802, "PBEsol": 0.774, "LAK": 0.845}, {"member": "Σ7 (321)[-111] symmetric tilt boundary, at 38.2°", "r²SCAN": 0.741, "PBEsol": 0.711, "LAK": 0.793}, {"member": "Σ19 (532)[-111] symmetric tilt boundary, at 46.8°", "note": "The bicrystal in which it was searched was distorted even in its grains' middles, so thicker grains may have another form.", "r²SCAN": 0.512, "PBEsol": 0.491, "LAK": 0.551}, {"member": "Σ37 (743)[-111] symmetric tilt boundary, at 50.6°", "note": "Few or none of the search's random starts led straight to this form, so a lower one may well exist. The bicrystal in which it was searched was distorted even in its grains' middles, so thicker grains may have another form.", "r²SCAN": 0.432, "PBEsol": 0.414, "LAK": 0.462}, {"member": "Σ3 (112)[1-10] symmetric tilt boundary, at 60°", "r²SCAN": 0.29, "PBEsol": 0.28, "LAK": 0.305}], "agreement": {"margin": 0.02, "all methods": {"on_each_member's_sign": {"agree": 8, "disagree": 0}, "on_each_pair's_order": {"agree": 27, "disagree": 0, "too_close_to_tell": 1}}, "PBEsol against r²SCAN": {"on_each_member's_sign": {"agree": 8, "disagree": 0}, "on_each_pair's_order": {"agree": 27, "disagree": 0, "too_close_to_tell": 1}, "mean_difference": -0.0243, "mean_absolute_difference_as_percent_of_the_mean_size": 4.0, "mean_absolute_difference_in_changes_between_members_as_percent_of_their_mean_size": 3.9}, "LAK against r²SCAN": {"on_each_member's_sign": {"agree": 8, "disagree": 0}, "on_each_pair's_order": {"agree": 27, "disagree": 0, "too_close_to_tell": 1}, "mean_difference": 0.0389, "mean_absolute_difference_as_percent_of_the_mean_size": 6.5, "mean_absolute_difference_in_changes_between_members_as_percent_of_their_mean_size": 5.6}}}]}